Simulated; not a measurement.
{"film": "amorphous In–Ga–Zn oxide (In:Ga:Zn = 2:1:2)", "defect": "none", "method": "Plane-wave PAW DFT in VASP 6.6.1, with the potentials In_d, Ga_d_GW, Zn, O and H, at 450 eV, in a periodic amorphous cell of about 72 metal atoms, made self-consistent at the one k-point (¼, ¼, ¼). Each run begins with a rough one in PBEsol, which in a charged cell gives a BRMIX warning, as it starts from neutral atoms. Every run is a single point at a structure that r²SCAN relaxed in our DFT code, in a cell that a learned potential had quenched. r²SCAN and LAK are meta-GGAs, and HSE06 is a screened hybrid. A quadrupole coupling, as NMR sees it, is C_Q = eQV_zz/h, where V_zz is the largest principal value in size of the electric field gradient at the nucleus, with the atoms at rest and no spin. η is that tensor's asymmetry, from 0 to 1, and near 1 the sign of C_Q means little. Q is 2.85783 for ²H, −25.58 for ¹⁷O, 772 for ¹¹⁵In, 107 for ⁷¹Ga and 122 for ⁶⁷Zn, in mb (Pyykkö, Mol. Phys. 116, 1328, 2018), the last good to 8%. The cores are frozen, so their polarisation is left out. Semicore r²SCAN frees the s and p shells under the metals' d shells, with their _sv_GW potentials at 520 eV. In, Ga and Zn count as bonded to O within 2.65, 2.35 and 2.5 Å, and to H within 2.45, 2.2 and 2.25, and H to O within 1.3.", "film's_making": "The film is modelled by 7 cubic, periodic and stoichiometric cells of 161 atoms, with no surface and no hydrogen of their own. A learned potential cooled each from a melt, at 10 K/ps from 1,900 to 700 K, at no pressure. 1 more of this film's cells was dropped for beginning to crystallise. r²SCAN relaxed the cells to zero pressure, though a cube keeps a shear stress of about 1 GPa, and aged them: it put a vacancy (neutral, and +2) or a proton at each O, or a hydride beside each metal atom, relaxed, undid that and relaxed again, and kept any form that was over 0.04 eV lower with no O–O or metal–metal bond. A wider search can still find lower ones. A sputtered or ALD film isn't made so, and its structure may differ.", "known_errors": "Against PySCF's r²SCAN with all electrons in 11 small molecules, the gradients at In, Ga and Zn were on average 10 to 12% too small with the usual potentials, and 2 to 4% with semicore ones, which free the next s and p shells. With either they were about 4% too small at O, and 3% too large at H. In four cells of amorphous InGaZnO₄, semicore potentials raised In's by 10%, Ga's by 9% and Zn's by 4%. No value here is corrected for that. In five defects' cells with the usual potentials, a cutoff of 600 eV or four k-points moved an element's in r²SCAN by under 1% on average. No larger cell was tried, and no second code has repeated a film.", "lab_check": "Against seven measured couplings of Zn, Ga and O in crystalline oxides and hydroxides, r²SCAN's median miss was 20%, which misses our bar of 15%, LAK's 20% and HSE06's 18%. r²SCAN's were 20 to 26% too small at three Ga, 43% at the one Zn, and up to 17% too large at three O. With semicore potentials, which we tried afterwards, its median miss was 18%. We found none at In or H, or in a film.", "series": "Quadrupole couplings: perfect cells of amorphous In–Ga–Zn oxide (In:Ga:Zn = 2:1:2)", "cell": {"name": "cell 7", "atoms": "In28 Ga14 Zn28 O91", "side_Å": 12.69, "film's_density_g/cm³": 6.03}, "¹¹⁵In": {"columns": "the atom (and its neighbours), its shortest and longest bonds in Å, C_Q in MHz in r²SCAN, LAK, HSE06 and semicore r²SCAN, and η in r²SCAN", "rows": ["0 (5 O) 2.08 2.27 127 128 134 130 0.88", "1 (6 O) 2.06 2.56 232 230 243 252 0.66", "2 (6 O) 2.15 2.41 151 149 158 -181 0.97", "3 (6 O) 2.05 2.48 -308 -307 -330 -336 0.21", "4 (5 O) 2.04 2.19 187 184 198 211 0.89", "5 (6 O) 2.13 2.25 147 144 156 159 0.68", "6 (6 O) 2.06 2.44 237 234 247 259 0.55", "7 (6 O) 2.08 2.43 -228 -226 -239 -245 0.78", "8 (5 O) 2.07 2.26 383 380 402 408 0.38", "9 (4 O) 1.99 2.10 -296 -294 -319 -321 0.55", "10 (6 O) 2.10 2.50 145 143 152 -168 0.96", "11 (6 O) 2.12 2.32 86 85 92 95 0.08", "12 (4 O) 2.01 2.09 172 170 184 179 0.93", "13 (6 O) 2.07 2.30 -134 -133 -142 -141 0.84", "14 (6 O) 2.07 2.45 -333 -332 -353 -348 0.36", "15 (6 O) 2.05 2.42 -162 -161 -170 -170 0.26", "16 (6 O) 2.07 2.40 305 302 321 326 0.69", "17 (6 O) 2.14 2.29 96 93 102 97 0.44", "18 (5 O) 2.09 2.26 139 137 146 162 0.80", "19 (5 O) 2.10 2.18 160 159 167 180 0.22", "20 (6 O) 2.07 2.28 -171 -169 -180 -190 0.16", "21 (5 O) 2.14 2.25 253 250 267 280 0.08", "22 (6 O) 2.10 2.33 -218 -217 -229 -225 0.31", "23 (5 O) 2.02 2.42 316 312 334 344 0.67", "24 (5 O) 2.03 2.53 -196 -196 -210 -209 0.17", "25 (6 O) 2.13 2.37 147 147 157 156 0.82", "26 (4 O) 2.04 2.15 260 256 275 274 0.76", "27 (5 O) 2.03 2.24 -304 -301 -326 -329 0.08"], "mean_size_of_C_Q_MHz": {"all": {"r²SCAN": 210, "LAK": 209, "HSE06": 223, "semicore r²SCAN": 228}, "the 3 with 4 O": {"r²SCAN": 243, "LAK": 240, "HSE06": 259, "semicore r²SCAN": 258}, "the 9 with 5 O": {"r²SCAN": 229, "LAK": 227, "HSE06": 242, "semicore r²SCAN": 250}, "the 16 with 6 O": {"r²SCAN": 194, "LAK": 192, "HSE06": 204, "semicore r²SCAN": 209}}}, "⁷¹Ga": {"columns": "the atom (and its neighbours), its shortest and longest bonds in Å, C_Q in MHz in r²SCAN, LAK, HSE06 and semicore r²SCAN, and η in r²SCAN", "rows": ["28 (5 O) 1.83 2.16 21.8 22.1 22.5 22.5 0.66", "29 (4 O) 1.82 1.86 -9.8 -9.9 -10.1 -10.7 0.58", "30 (5 O) 1.87 2.01 12.0 12.0 12.4 12.5 0.84", "31 (5 O) 1.88 2.06 -16.8 -17.0 -17.6 -17.9 0.28", "32 (4 O) 1.83 1.87 -10.2 -10.2 -10.6 -11.3 0.75", "33 (5 O) 1.82 2.20 -14.5 -14.6 -15.0 -15.3 0.97", "34 (4 O) 1.85 1.92 9.0 9.1 9.5 9.6 0.56", "35 (5 O) 1.91 2.00 17.0 17.1 17.3 18.3 0.86", "36 (4 O) 1.80 1.89 15.2 15.3 15.9 16.3 0.10", "37 (5 O) 1.90 2.04 16.7 16.7 17.0 17.8 0.67", "38 (4 O) 1.79 1.94 33.0 33.0 34.0 35.3 0.47", "39 (5 O) 1.83 2.09 -18.4 -18.8 -19.4 -20.5 0.71", "40 (4 O) 1.80 1.88 -15.6 -15.6 -16.3 -17.4 0.49", "41 (4 O) 1.83 1.88 16.5 16.4 17.2 17.8 0.42"], "mean_size_of_C_Q_MHz": {"all": {"r²SCAN": 16.2, "LAK": 16.3, "HSE06": 16.8, "semicore r²SCAN": 17.4}, "the 7 with 4 O": {"r²SCAN": 15.6, "LAK": 15.6, "HSE06": 16.2, "semicore r²SCAN": 16.9}, "the 7 with 5 O": {"r²SCAN": 16.7, "LAK": 16.9, "HSE06": 17.3, "semicore r²SCAN": 17.8}}}, "⁶⁷Zn": {"columns": "the atom (and its neighbours), its shortest and longest bonds in Å, C_Q in MHz in r²SCAN, LAK, HSE06 and semicore r²SCAN, and η in r²SCAN", "rows": ["42 (4 O) 1.87 2.00 18.8 19.2 -19.7 19.2 0.99", "43 (4 O) 1.92 2.13 26.8 27.3 27.3 27.3 0.42", "44 (4 O) 1.93 2.29 35.0 35.8 35.4 36.4 0.65", "45 (4 O) 1.90 2.05 -19.3 -19.5 -20.3 -19.4 0.94", "46 (4 O) 1.91 2.00 10.2 10.5 10.6 9.7 0.65", "47 (4 O) 1.94 2.08 -25.2 -25.8 -26.2 -26.7 0.85", "48 (4 O) 1.91 2.01 12.0 12.2 12.4 -12.3 0.87", "49 (4 O) 1.91 2.05 -20.5 -20.8 -21.3 -20.4 0.40", "50 (4 O) 1.92 2.04 -7.0 -7.1 -7.2 -7.3 0.83", "51 (4 O) 1.95 2.00 12.5 12.7 12.9 13.1 0.91", "52 (4 O) 1.91 2.03 28.0 28.4 28.4 29.2 0.75", "53 (5 O) 1.95 2.46 22.3 22.8 22.5 23.9 0.28", "54 (4 O) 1.96 2.12 -18.6 -19.1 -19.1 -19.0 0.87", "55 (4 O) 1.91 2.02 -22.3 -22.6 -23.5 -23.3 0.58", "56 (5 O) 1.97 2.46 -19.2 -19.6 -19.8 -19.0 0.41", "57 (4 O) 1.91 2.09 -26.3 -26.5 -27.5 -27.4 0.94", "58 (5 O) 1.95 2.32 -10.7 -11.0 -11.2 -10.6 0.43", "59 (4 O) 1.86 2.02 29.7 30.1 30.2 30.4 0.18", "60 (4 O) 1.88 2.03 18.6 19.0 18.8 18.7 0.34", "61 (4 O) 1.96 2.05 -16.0 -16.3 -16.6 -17.4 0.63", "62 (5 O) 1.96 2.20 10.8 11.0 10.9 10.8 0.88", "63 (5 O) 1.96 2.17 -8.3 -8.5 -8.6 -9.5 0.74", "64 (4 O) 1.89 1.99 -15.6 -15.9 -16.4 -16.4 0.71", "65 (4 O) 1.91 2.06 16.7 17.1 17.3 16.9 0.72", "66 (4 O) 1.92 2.05 23.9 24.3 24.2 25.5 0.28", "67 (4 O) 1.91 2.13 19.4 19.9 20.1 19.4 0.88", "68 (4 O) 1.95 2.05 8.0 8.2 8.1 8.2 0.32", "69 (4 O) 1.90 2.17 20.8 21.0 21.4 20.7 0.63"], "mean_size_of_C_Q_MHz": {"all": {"r²SCAN": 18.7, "LAK": 19.0, "HSE06": 19.2, "semicore r²SCAN": 19.2}, "the 23 with 4 O": {"r²SCAN": 19.6, "LAK": 20.0, "HSE06": 20.2, "semicore r²SCAN": 20.2}, "the 5 with 5 O": {"r²SCAN": 14.3, "LAK": 14.6, "HSE06": 14.6, "semicore r²SCAN": 14.7}}}, "¹⁷O": {"columns": "the atom (and its neighbours), its shortest and longest bonds in Å, C_Q in MHz in r²SCAN, LAK, HSE06 and semicore r²SCAN, and η in r²SCAN", "rows": ["70 (InZn3) 1.94 2.14 -3.21 -3.07 -3.39 -3.18 0.39", "71 (In2Ga) 1.90 2.11 4.13 3.82 4.38 4.13 0.34", "72 (InZn3) 1.95 2.20 -2.56 2.45 -2.70 -2.55 0.99", "73 (In2Zn2) 1.92 2.21 -3.04 -2.91 -3.25 -3.04 0.62", "74 (In3) 2.06 2.16 4.02 3.61 4.32 4.01 0.29", "75 (In3Zn) 1.96 2.50 -1.20 -1.14 -1.28 -1.21 0.93", "76 (InGaZn) 1.82 2.12 5.30 4.88 5.54 5.30 0.26", "77 (In3) 2.06 2.10 4.73 4.28 5.05 4.72 0.12", "78 (In3Zn) 2.03 2.40 4.80 4.36 5.10 4.81 0.58", "79 (In2Ga2) 1.88 2.25 -1.99 -1.93 -2.07 -2.00 0.62", "80 (InGaZn2) 1.86 2.25 1.65 1.58 1.74 1.66 0.51", "81 (InGaZn2) 1.91 2.24 2.22 2.14 2.29 2.23 0.82", "82 (In2Zn2) 1.90 2.19 4.26 3.96 4.49 4.25 0.44", "83 (InZn2) 1.91 2.07 4.97 4.67 5.16 4.96 0.53", "84 (In2Ga2) 1.89 2.48 1.93 1.83 2.01 1.94 0.45", "85 (In3Zn) 1.95 2.23 -1.99 -1.93 -2.08 -1.98 0.72", "86 (In2GaZn) 1.92 2.22 -2.44 -2.42 -2.47 -2.45 0.56", "87 (InGaZn) 1.93 2.10 3.11 2.91 3.24 3.11 0.29", "88 (InGaZn2) 1.94 2.15 3.25 3.08 3.41 3.25 0.46", "89 (In3Zn) 1.96 2.45 -1.86 -1.77 -1.96 -1.85 0.90", "90 (In2GaZn) 1.88 2.41 2.77 2.70 2.87 2.79 0.55", "91 (InZn3) 1.93 2.23 -1.69 -1.60 -1.77 -1.69 0.63", "92 (InZn3) 1.89 2.18 -1.72 -1.65 -1.81 -1.71 0.92", "93 (In4) 2.12 2.53 -3.66 -3.48 -3.87 -3.64 0.40", "94 (InZn3) 1.98 2.46 4.11 3.85 4.31 4.11 0.27", "95 (In2Zn) 1.92 2.07 5.57 5.07 5.87 5.56 0.19", "96 (In2Zn) 1.88 2.10 -4.00 -3.72 -4.26 -4.00 0.67", "97 (In3Ga) 2.04 2.29 -2.86 -2.75 -2.99 -2.85 0.27", "98 (InGaZn2) 1.87 2.22 -4.03 -3.84 -4.22 -4.06 0.31", "99 (InGaZn2) 1.90 2.46 4.59 4.36 4.75 4.59 0.22", "100 (Ga2Zn) 1.84 1.98 3.98 3.73 4.12 3.99 0.69", "101 (In2Zn) 1.95 2.07 5.05 4.68 -5.36 5.04 0.99", "102 (In2Zn2) 1.96 2.15 -1.71 -1.62 -1.78 -1.71 0.41", "103 (InZn2) 1.93 2.10 -1.53 -1.38 -1.71 -1.53 0.52", "104 (In3Ga) 2.00 2.40 2.19 2.05 2.33 2.20 0.42", "105 (In2Zn) 1.98 2.09 4.27 4.01 4.49 4.25 0.45", "106 (InGaZn2) 1.95 2.18 2.39 2.22 2.54 2.39 0.46", "107 (In3Ga) 2.00 2.37 4.16 3.88 4.37 4.15 0.19", "108 (In2Zn2) 1.96 2.25 1.36 1.25 1.49 1.37 0.36", "109 (In2Ga) 1.85 2.25 4.59 4.28 4.83 4.60 0.49", "110 (In2Zn) 1.98 2.12 3.44 3.20 3.67 3.42 0.36", "111 (In3Ga) 1.91 2.21 1.03 1.00 1.09 1.05 0.72", "112 (Ga2Zn) 1.83 1.96 4.87 4.52 5.10 4.89 0.76", "113 (InGaZn) 1.83 2.25 5.79 5.37 6.04 5.80 0.50", "114 (Ga2Zn2) 1.88 2.20 -4.20 -3.97 -4.42 -4.23 0.43", "115 (In2Zn2) 1.97 2.18 -1.86 -1.78 -1.94 -1.86 0.76", "116 (InZn3) 2.00 2.19 -2.54 -2.36 -2.74 -2.55 0.76", "117 (GaZn3) 1.87 2.18 3.41 3.23 3.48 3.40 0.66", "118 (InGaZn) 1.83 2.10 5.44 5.00 5.69 5.44 0.53", "119 (In3Ga) 2.10 2.37 -1.72 -1.73 -1.72 -1.73 0.58", "120 (In2Ga) 1.86 2.10 6.06 5.66 6.31 6.05 0.36", "121 (InZn3) 1.91 2.32 1.02 1.02 1.02 1.01 0.19", "122 (InZn3) 1.91 2.36 -2.64 -2.47 -2.69 -2.63 0.89", "123 (In2Zn2) 1.91 2.20 -2.19 -2.16 -2.22 -2.18 0.34", "124 (In2Ga) 1.83 2.15 5.66 5.24 5.91 5.65 0.34", "125 (InGaZn) 1.80 2.05 4.88 4.54 5.09 4.88 0.85", "126 (In2GaZn) 1.91 2.30 2.82 2.57 2.97 2.82 0.04", "127 (InGaZn2) 1.87 2.19 2.15 2.05 2.25 2.16 0.74", "128 (InGaZn2) 1.90 2.42 -1.76 -1.61 -1.88 -1.78 0.53", "129 (In2Zn2) 2.05 2.16 -2.37 -2.24 -2.46 -2.37 0.96", "130 (InGa2) 1.83 2.15 4.86 4.55 5.08 4.87 0.75", "131 (In2GaZn) 1.93 2.20 -3.37 -3.17 -3.53 -3.36 0.39", "132 (GaZn3) 1.91 2.08 -2.47 -2.44 -2.58 -2.49 0.77", "133 (InGaZn2) 1.95 2.10 2.38 2.23 2.54 2.38 0.41", "134 (In2GaZn) 1.91 2.28 1.77 1.75 1.72 1.76 0.69", "135 (InGaZn) 1.79 2.14 4.18 3.83 4.41 4.19 0.92", "136 (In2Zn) 1.95 2.13 3.40 3.11 3.65 3.39 0.74", "137 (InGaZn2) 1.83 2.32 -3.83 -3.61 -4.07 -3.84 0.52", "138 (In2Zn) 1.91 2.15 -5.20 -4.90 -5.45 -5.18 0.85", "139 (In2Ga2) 1.93 2.42 2.36 2.13 2.46 2.37 0.90", "140 (InGaZn) 1.84 2.14 4.26 3.95 4.46 4.26 0.63", "141 (In2Ga) 1.87 2.09 5.06 4.73 5.28 5.05 0.17", "142 (InGaZn2) 1.86 2.43 3.16 3.02 -3.30 -3.15 0.99", "143 (InGaZn2) 1.87 2.26 1.68 1.63 1.79 1.70 0.64", "144 (InZn2) 1.94 2.08 -2.95 -2.76 -3.15 -2.93 0.56", "145 (Ga2Zn2) 1.91 2.16 1.66 1.68 1.64 1.66 0.42", "146 (In2GaZn) 1.98 2.27 -2.19 -2.09 -2.30 -2.19 0.31", "147 (In4) 2.05 2.20 -2.33 -2.15 -2.47 -2.29 0.24", "148 (In3Zn) 2.02 2.18 1.76 1.62 1.93 1.76 0.10", "149 (In2Ga2) 1.91 2.38 3.19 2.97 3.27 3.18 0.39", "150 (In3Zn) 2.07 2.22 -1.87 -1.70 -2.00 -1.86 0.48", "151 (In2Zn2) 1.94 2.24 2.17 2.02 2.25 2.16 0.26", "152 (InZn2) 1.87 2.01 5.00 4.53 5.22 5.00 0.32", "153 (In3Ga) 1.85 2.44 3.76 3.52 3.91 3.74 0.10", "154 (In2GaZn) 1.82 2.40 -3.16 -2.94 -3.34 -3.17 0.87", "155 (InZn2) 1.92 2.05 5.08 4.80 5.29 5.07 0.84", "156 (InGaZn) 1.80 2.20 3.64 3.35 3.82 3.64 0.95", "157 (In2GaZn) 2.06 2.17 -3.02 -2.88 -3.16 -3.00 0.32", "158 (InGa2Zn) 1.88 2.27 -1.93 -1.81 2.05 1.95 0.99", "159 (In2GaZn) 1.85 2.56 3.42 3.14 3.58 3.42 0.88", "160 (In2Ga) 1.83 2.15 4.27 3.98 4.45 4.26 0.63"], "mean_size_of_C_Q_MHz": {"all": {"r²SCAN": 3.23, "LAK": 3.03, "HSE06": 3.39, "semicore r²SCAN": 3.23}, "the 31 with 3 metals": {"r²SCAN": 4.49, "LAK": 4.16, "HSE06": 4.72, "semicore r²SCAN": 4.49}, "the 60 with 4 metals": {"r²SCAN": 2.58, "LAK": 2.44, "HSE06": 2.7, "semicore r²SCAN": 2.58}}}, "run_times": ["r²SCAN ground state, with core levels and field gradients, in VASP (161 atoms): 686 s on 16 vCPUs (AMD EPYC).", "LAK ground state, with core levels and field gradients, in VASP (161 atoms): 616 s on 16 vCPUs (Intel Xeon).", "HSE06 ground state, with core levels and field gradients, in VASP (161 atoms): 3,055 s on 16 vCPUs (Intel Xeon).", "semicore r²SCAN ground state, with core levels and field gradients, in VASP (161 atoms): 3,717 s on 16 vCPUs (AMD EPYC)."]}